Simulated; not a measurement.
{"formula": "Fe(SO4)F", "space_group": "C2/c", "property": "orbital make-up of the electronic states", "method": {"name": "r²SCAN+U (U = 2.5 eV on Fe), with Löwdin's projections of the states", "program": "our DFT code", "known_error": "In our tests on eleven compounds of Cr to Ni, VASP's U, which acts on other orbitals than our DFT code's, gave the d states 1 to 9 points more of the valence edge, in one made the lowest empty state another band's, and moved the d states' centre up by up to 0.4 eV and the anion's p down by up to 0.6 in the five where those were compared, while another choice of orbitals often changes a share by 10 to 60% of itself."}, "notes": ["Our DFT code projects the states on free atoms' orbitals, made orthogonal by Löwdin's method, and our own script averages over energy, so counts and shares are approximate.", "A shell's centre is the mean energy of the middle 80% of its filled states, over all its element's atoms, and its marks are the means around their 10% and 90% points. Its count includes its share of the bonds, so a formally empty shell has one too.", "What a shell has below the lowest energy that is counted, as in the 2s bands of N, O and F, is left out, so its count can be short.", "Energies are from the valence-band top, and states are counted down to −12 eV. A shell may have gaps between its marks, so its centre is a mean and needn't be a level. Weight in a distant band can pull a mark far out, and the centre too.", "The U lowers the filled states of the shell that it acts on and raises the empty ones, so these figures depend on its size.", "The shares of the highest filled and the lowest empty state are means over any states that are degenerate with them. Those within 0.3 eV can differ, since a flatter band nearby can outweigh that state.", "The rest of the states lies in shells that aren't named, such as most elements' outer s, or in no orbital, as between the atoms. Most metals' empty p shells aren't projected on, so their neighbours' counts and shares take in part of that weight.", "The remaining notes are on the crystal's structure and ground state.", "In our tests on oxides, the gap in r²SCAN with a U missed measured ones by 0.5 eV on average, and was about as often too wide as too narrow.", "r²SCAN+U can choose the wrong magnetic order, or give one to a crystal that really has none."], "values": {"filled_shells": {"Fe 3d": {"electrons_per_atom": 5.6, "centre_eV": -5.74, "lower_mark_eV": -7.7, "upper_mark_eV": -2.0}, "S 3p": {"electrons_per_atom": 1.2, "centre_eV": -6.13, "lower_mark_eV": -7.7, "upper_mark_eV": -3.0}, "O 2p": {"electrons_per_atom": 4.9, "centre_eV": -2.87, "lower_mark_eV": -7.4, "upper_mark_eV": -0.3}, "F 2p": {"electrons_per_atom": 5.7, "centre_eV": -3.11, "lower_mark_eV": -5.8, "upper_mark_eV": -1.7}}, "shares_within_0.3_eV_of_the_valence_band_top_percent": {"O 2p": 93, "Fe 3d": 3, "F 2p": 2, "the rest": 1}, "shares_within_0.3_eV_of_the_conduction_band_bottom_percent": {"Fe 3d": 90, "O 2p": 6, "F 2p": 3, "the rest": 1}, "shares_of_the_highest_filled_state_percent": {"O 2p": 92, "Fe 3d": 5, "F 2p": 2, "the rest": 1}, "shares_of_the_lowest_empty_state_percent": {"Fe 3d": 92, "O 2p": 4, "S 3p": 1, "F 2p": 1, "the rest": 1}}, "structure": {"cell": {"a": 7.345, "b": 7.091, "c": 7.334, "beta": 119.65}, "sites": [["Fe", "4c", 0.25, 0.25, 0], ["S", "4e", 0, 0.1352, 0.25], ["O", "8f", 0.0976, 0.2592, 0.162], ["O", "8f", 0.1615, 0.0174, 0.4187], ["F", "4e", 0, 0.6665, 0.25]], "relaxed_in": "r²SCAN+U (U = 2.5 eV on Fe)", "starting_structure": "a calculated one from the Materials Project"}, "ground_state": {"method": "r²SCAN+U", "program": "our DFT code", "energy_above_hull_meV_per_atom": 0, "magnetic_order": "antiferromagnetic"}, "run_times": {"this_property": ["Our DFT code, r²SCAN+U single point with density of states (28 atoms, 4×4×4 k-mesh, 648-point k-mesh for the density of states, spin-polarised): 63 s on 16 vCPUs (AMD EPYC)."]}}